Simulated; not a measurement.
{"formula": "Sc2PtAu6", "space_group": "C2/m", "property": "orbital make-up of the electronic states", "method": {"name": "r²SCAN, with Löwdin's projections of the states", "program": "our DFT code", "known_error": "In our tests on 61 crystals, our DFT code and VASP agreed within 0.05 eV on a centre and 1 point on a share nine times in ten, but another choice of orbitals often changes a share by 10 to 60% of itself, and typically moves a centre by 0.1 eV, or by 0.3 for an early metal's d and 0.7 for a metal's p."}, "notes": ["Our DFT code projects the states on free atoms' orbitals, made orthogonal by Löwdin's method, and our own script averages over energy, so counts and shares are approximate.", "A shell's centre is the mean energy of the middle 80% of its filled states, over all its element's atoms, and its marks are the means around their 10% and 90% points. Its count includes its share of the bonds, so a formally empty shell has one too.", "Energies are from the Fermi level, and states are counted down to −12 eV, or −17 for Sc 3d. A shell may have gaps between its marks, so its centre is a mean and needn't be a level. Weight in a distant band can pull a mark far out, and the centre too.", "Densities of states are of both spins, and are converged to about 5%, except beside narrow peaks and in dips. Those at the Fermi level are averaged over about 0.1 eV, so beside a steep edge they take in its tail.", "The d shell of Sc is wide enough to take in part of the neighbours' states, so its weight in the filled states and at the Fermi level can be too high.", "These states are calculated without spin–orbit coupling, which would split Au 5d and Pt 5d."], "caution": "Some of these results are doubtful; see the notes after them.", "structure": {"cell": {"a": 12.99, "b": 3.893, "c": 6.772, "beta": 111.87}, "sites": [["Sc", "4i", 0.4415, 0, 0.6855], ["Pt", "2a", 0, 0, 0], ["Au", "4i", 0.1035, 0, 0.6638], ["Au", "4i", 0.2252, 0, 0.3348], ["Au", "4i", 0.3363, 0, 0.9975]], "relaxed_in": "r²SCAN", "starting_structure": "a calculated one from the Alexandria database"}, "values": {"filled_shells": {"Sc 3d": {"electrons_per_atom": 1.9, "centre_eV": -3.13, "lower_mark_eV": -6.3, "upper_mark_eV": -0.4}, "Pt 5d": {"electrons_per_atom": 9.1, "centre_eV": -3.49, "lower_mark_eV": -5.8, "upper_mark_eV": -1.9}, "Au 5d": {"electrons_per_atom": 9.7, "centre_eV": -4.82, "lower_mark_eV": -6.5, "upper_mark_eV": -2.9}}, "states_at_the_fermi_level_per_eV_per_atom": 0.36, "mean_states_per_eV_per_atom_in_ranges_from_the_fermi_level": {"−1.5 to 0 eV": 0.33, "−0.3 to 0 eV": 0.35, "0 to 0.3 eV": 0.38, "0 to 1.5 eV": 0.49}, "shares_at_the_fermi_level_percent": {"Sc 3d": 35, "Au 5d": 13, "Pt 5d": 7, "the rest": 44}, "states_at_the_fermi_level_per_eV_per_atom_of_its_element": {"Sc 3d": 0.57, "Pt 5d": 0.23, "Au 5d": 0.073}}, "ground_state": {"method": "r²SCAN", "program": "our DFT code", "energy_above_hull_meV_per_atom": 76, "magnetic_order": "none"}, "notes_on_the_results": {"notes": ["Within 1.5 eV of the Fermi level the density of states, per eV and atom and averaged over about 0.1 eV, is highest (0.83) at the upper end of that range. Within 1.5 eV of the Fermi level it is lowest (0.28) at −0.85 eV.", "The rest of the states lies in shells that aren't named, such as most elements' outer s, or in no orbital, as between the atoms. At the Fermi level it is so large that the named shells are a poor description. Most metals' empty p shells aren't projected on, so their neighbours' counts and shares take in part of that weight."]}, "run_times": {"this_property": ["Our DFT code, r²SCAN single point with density of states (9 atoms, 600 k-points, 3,564-point k-mesh for the density of states): 45 s on 16 vCPUs (AMD EPYC)."]}}